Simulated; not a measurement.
{"formula": "ZrSnSe4", "space_group": "Pmn2_1", "property": "electric field gradients and quadrupole couplings", "method": {"name": "r²SCAN+rVV10", "program": "dft", "known_error": "In our tests on 74 crystals, 83 quadrupole couplings of various elements lay typically 10% from the measured ones, and within 25% four times in five, though small ones can be far off."}, "notes": ["The gradients are for atoms at rest. Vzz is the tensor's principal value of largest size. A coupling is the size of eQVzz/h, for the isotope's tabulated quadrupole moment Q (Stone, IAEA, INDC(NDS)-0833, 2021). A site's number counts its element's sites in the structure's order.", "Spin–orbit coupling is left out, which can move the gradients at and beside Sn. In our tests it moved some heavy elements' by next to nothing, and Bi's in Bi₂Se₃ by over half."], "caution": "Some of these results are doubtful; see the notes after them.", "values": {"sites": {"Zr": {"Vzz_1e21_V_per_m2": 3.75, "asymmetry": 0.6, "Vzz_axis": "towards a neighbouring Se", "isotope": "91Zr", "quadrupole_coupling_size_MHz": 16.0, "highest_NQR_line_MHz": 4.51}, "Sn": {"Vzz_1e21_V_per_m2": 6.06, "asymmetry": 0.14}, "Se1": {"Vzz_1e21_V_per_m2": 15.0, "asymmetry": 0.0}, "Se2": {"Vzz_1e21_V_per_m2": -20.4, "asymmetry": 0.34}, "Se3": {"Vzz_1e21_V_per_m2": -20.3, "asymmetry": 0.36}, "Se4": {"Vzz_1e21_V_per_m2": 15.9, "asymmetry": 0.02}}}, "structure": {"cell": {"a": 3.797, "b": 6.685, "c": 12.459}, "sites": [["Zr", "2a", 0, 0.081, 0], ["Sn", "2a", 0, 0.4225, 0.5038], ["Se", "2a", 0, 0.0819, 0.3758], ["Se", "2a", 0, 0.4177, 0.8761], ["Se", "2a", 0, 0.7443, 0.1283], ["Se", "2a", 0, 0.7622, 0.6282]], "relaxed_in": "r²SCAN+rVV10", "starting_structure": "a calculated one from the Open Quantum Materials Database"}, "ground_state": {"method": "r²SCAN+rVV10", "program": "dft", "energy_above_hull_meV_per_atom": 65, "magnetic_order": "none"}, "notes_on_the_results": {"notes": ["At Sn, Se1, Se2, Se3 and Se4, a coarser mesh of k-points may change the gradient by up to a quarter, or by 0.04 × 10²¹ V/m² where it is small.", "The remaining notes are on the crystal's structure and ground state.", "The crystal's relaxation moved far from the starting structure.", "The ground state's bands, in r²SCAN+rVV10, touch or overlap only slightly, and that functional can close a real gap."]}, "run_times": {"this_property": ["r²SCAN+rVV10 single point with electric field gradients, 2 runs (12 atoms): 41 s (616 k-points) and 41 s (288 k-points) on 16 vCPUs (Intel Xeon)."]}}